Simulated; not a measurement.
{"formula": "C10H8Cl4O6Pb", "space_group": "C2/c", "property": "point defect", "of": {"defect": "H vacancy", "site": ["H", "8f", 0.2306, 0.4174, 0.7499]}, "method": {"name": "r²SCAN+rVV10 supercell at one k-point, searched from several starting structures in PBEsol, corrected for its size, and set against HSE06's band edges", "program": "VASP 6.6.1, with our DFT code for the band edges and the permittivity, and pydefect 0.10.1 for the correction"}, "notes": ["Only the nearest neighbours are listed, so longer bonds may be left out. In such a compound of Pb, HSE06's gap may be too wide as well as too narrow, and the levels' depths err with it. The edges' error also passes into the formation energies of charged states, and of those with a shallow or localised carrier.", "The remaining notes are on the crystal's structure and ground state.", "The gap in r²SCAN+rVV10 is typically 20 to 30% too narrow, by our tests."], "caution": "Some of these results are doubtful; see the notes after them.", "structure": {"cell": {"a": 12.976, "b": 15.784, "c": 7.795, "beta": 96.84}, "sites": [["Pb", "4e", 0, 0.048, 0.25], ["H", "8f", 0.1599, 0.123, 0.5217], ["H", "8f", 0.1851, 0.4113, 0.5262], ["H", "8f", 0.1924, 0.318, 0.6547], ["H", "8f", 0.2306, 0.4174, 0.7499], ["C", "8f", 0.1323, 0.1012, 0.8732], ["C", "8f", 0.1434, 0.247, 1.0047], ["C", "8f", 0.1932, 0.1788, 0.9368], ["C", "8f", 0.1999, 0.3179, 0.0673], ["C", "8f", 0.2298, 0.3786, 0.6337], ["O", "8f", 0.1007, 0.0534, 0.9851], ["O", "8f", 0.1166, 0.0873, 0.7144], ["O", "8f", 0.1659, 0.1355, 0.4002], ["Cl", "8f", 0.0116, 0.243, 1.0107], ["Cl", "8f", 0.1372, 0.4038, 0.1435]], "relaxed_in": "r²SCAN+rVV10", "starting_structure": "a measured one from the Crystallography Open Database"}, "values": {"host_band_gap_eV": 4.68, "stable_charges": [1, 0, -1], "transition_levels": [{"charges": "+1/0", "above_valence_band_eV": 2.58, "below_conduction_band_eV": 2.09}, {"charges": "0/-1", "above_valence_band_eV": 3.52, "below_conduction_band_eV": 1.15}], "formation_energy_with_fermi_level_at_valence_band_top_eV": {"+1": -1.26, "0": 1.33, "-1": 4.85}, "formation_energy_with_fermi_level_in_mid_gap_eV": 1.08, "growth_for_these_energies": {"chemical_potentials_from_elements_at_0_K_eV": {"H": -0.6}, "in_equilibrium_with": ["the phases into which the crystal would decompose, in its place", "elemental C", "solid CO₂ from the Materials Project", "solid (H₃O)Cl from the Materials Project", "solid (H₃O)Cl·2H₂O from the Materials Project"]}, "unpaired_electrons": {"+1": 0, "0": 1, "-1": 0}, "capture_of_a_carrier": {"charge_before": 0, "captures": "hole", "zero_phonon_line_eV": 2.58, "relaxation_energy_eV": 1.7, "mean_phonon_energy_meV": null, "huang_rhys_factor": null, "classical_barrier_to_nonradiative_capture_eV": null, "emission_peak_if_radiative_eV": null, "emission_width_at_300_K_eV": null}}, "ground_state": {"method": "r²SCAN+rVV10", "program": "our DFT code", "energy_above_hull_meV_per_atom": 291, "magnetic_order": "none"}, "notes_on_the_results": {"notes": ["Charges from +3 to −1 were calculated, in a supercell of 116 atoms whose images lie 12.4 Å apart. There, at one mean-value k-point, away from Γ, VASP relaxed ten defect structures with PBEsol, and then, with r²SCAN+rVV10, the best at each charge that the defect held. A relaxation stops, often at its first step in the second functional, once it is predicted to gain under 4 meV more in the first or 8 meV in the second, and that gain is counted. One that runs out of steps may have up to 50 meV left. The size correction (after Kumagai and Oba) uses a static permittivity of 4.3 to 5.6 by axis. Of two sites it is on the one that is lowest at a charge of +1, by 2.23 eV in PBEsol. Its other charges were started only there, and on another site its levels may differ. Of the four sites that H has, only three were calculated.", "Aligned by the mean electrostatic potential, HSE06's valence-band top lies 0.55 eV below r²SCAN+rVV10's, and its conduction-band bottom 0.37 eV above r²SCAN+rVV10's, whose gap is 3.76 eV with the supercell's settings. These values leave out spin–orbit coupling, which narrows the ground state's gap by 0.07 eV. Unless it is said below, a deep level stays put while those edges move, so its depth changes by that edge's shift.", "At a charge of +1, one O atom nearby moves 1.2 Å, and then has 1 C at 1.22 Å, and one H and one O have formed a bond of 1.02 Å. At a charge of 0, with one unpaired electron and 83% of the atoms' spin on one C and one O, one H atom nearby moves 1.3 Å, to lie between two empty sites, and then has 1 C at 1.09 Å, while 2 other H atoms move 0.7 to 1.2 Å. At a charge of −1, one O atom nearby moves 1.2 Å, and then has 1 H at 0.98 Å, while one other O atom moves 1.0 Å away from the site.", "By these energies the crystal can't form from Cl₂, H₂ and O₂ at 1000 K and 1 bar (−1.20 eV for Cl, −0.71 eV for H and −1.10 eV for O), so, of the growths that its competing phases allow, the one that needs the least of those gases is taken, whether or not it is the best. These energies put the crystal 291 meV per atom above its competing phases of other formulas, so it is taken as level with them, which narrows the chemical potentials' range or fixes them.", "At a charge of 0 the defect can capture a hole from the valence-band top, which frees 2.58 eV. The atoms then rearrange, by 7.9 amu^½ Å in mass-weighted distance, and give 1.70 eV to phonons, so the emission peaks at 0.88 eV. Of that relaxation, 0.27 eV is the correction for the cell's size, mostly for the ions' polarisation beyond it. The motion and its forces are only those within the cell. An atom moves by 1.5 Å or more, so that distance is too long if a like site lies nearer. By the forces that set off that motion, the phonons' mean energy is 95 meV, and so the Huang–Rhys factor is 18. That makes the band 0.95 eV wide at half its height in the cold, and 0.97 eV at 300 K. The two states' parabolas cross 0.11 eV up, which is the classical barrier to capture without light. Any error in HSE06's gap passes into these energies. One pair of parabolas doesn't describe so long a move, so the phonons' energy, the Huang–Rhys factor and the barrier can't be trusted. By these energies so much of what the capture frees goes to phonons that it would hardly give light, so its peak and width are only for information. The hole is taken from its band's edge, though by this method it first traps itself in this crystal, by 0.59 eV, which would lower the zero-phonon line by as much. In our tests in GaN, this method's emission peaks were 0.15 to 0.9 eV too low.", "It didn't settle on every site, so a lower one may have been missed.", "With the Fermi level less than 1.26 eV above the valence-band top its energy is below zero, so it would form until it had pushed the Fermi level back. No growth is in equilibrium with so unstable a crystal. Its own atoms' chemical potentials are on average 0.29 eV higher than those that are used, and one element's may be many times that, which would shift the formation energies, but not the levels.", "The remaining notes are on the crystal's structure and ground state.", "Its volume ends 5% smaller than in the measured structure from which it began."], "on_the_method": {"known_error": "This sort of defect wasn't checked systematically, but donors' levels deeper than 0.1 eV were 0.4 eV from measured ones on average, and anion vacancies' 0.6 eV; formation energies were 0.5 eV off for Schottky and Frenkel pairs, nearly all in halides, and a like calculation of neutral oxygen vacancies was 0.8 eV off."}}, "run_times": {"this_property": ["Our DFT code, r²SCAN single point, 2 runs (58 atoms): 10 s (12 k-points) and 22 s (54 k-points) on 16 vCPUs (AMD EPYC).", "Our DFT code, r²SCAN single point with band energies, 4 runs (58 atoms): from 14 s (12 k-points, bands at 10 k-points) to 28 s (12 k-points, bands at 47 k-points) on 16 vCPUs (AMD EPYC), summing to 79 s.", "Our DFT code, HSE06 single point with band energies (58 atoms, 8 k-points, bands at 1 k-point): 2.4 min on 32 vCPUs (AMD EPYC).", "Our DFT code, r²SCAN DFPT Γ-point phonons, permittivity and Born charges with their ground state (58 atoms, 12 k-points, further k-points of its own for the field's response): 2.6 min on 16 vCPUs (AMD EPYC).", "pydefect, finite-size charge corrections, 11 runs: 2 to 4 s each on 4 vCPUs, summing to 29 s.", "Its runs, timed or not, include those on the perfect crystal, and any on an element, but not those behind its hull of competing phases."]}}